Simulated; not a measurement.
{"material": "amorphous SiO₂/largely crystalline HfO₂ with an oxide layer of 75% Zr and 25% Pr", "family": "dipole layers between amorphous silica and largely crystalline hafnia", "design": {"dopant": "Pr", "codopant": "Zr", "share": 75}, "added_cations_1e14_per_cm2": {"Pr": 1.81, "Zr": 5.44}, "method": "Learned potentials made this structure. NEP89 quenched the two films, and PET-MAD relaxed them, and then, with every mass set to 25 u, melted the middle of the stack at 5000 K, held it at 3200 K for 4.5 ps, cooled it to 1400 K in 9 ps and then to 100 K, and relaxed it. r²SCAN in our DFT code at 500 eV (PAW, Γ point, dipole correction) then relaxed it for up to 12 steps, towards 0.12 eV/Å. Atoms tagged 0 stayed where the potentials put them, and those tagged 2 moved as one body. The undoped stacks' and crystalline oxides' values were calculated beforehand in our DFT code, with the same PAW files. A threshold shift is the vacuum step of a blank, which is the same stack with a layer of HfO₂, less this stack's. The learned potential is poor for open 4f shells, so it melted La in place of Pr, and only the DFT relaxation tells the two apart. There Pr is trivalent, with its 4f electrons held in the core, so their levels are left out of the gap.", "check_against_measurements": "This method missed its check: for six elements, differences between mean shifts were 0.32 V off, where 0.25 was allowed and predicting no change gives 0.44. That supports a large change's direction, and not its size. The other quantities are unchecked. No measured shift was compared for Pr. No measured shift was compared for Zr.", "limits": "There is no silicon channel, gate metal or fixed charge, and the layer was put at the interface by hand. The potentials have no explicit long-range electrostatics. PET-MAD's energies favour large dipoles more than r²SCAN's do, so it probably exaggerates differences between layers. The slab's free faces can set its gap. The melt's height is fixed by an assumed volume for each oxide, which the added thickness mostly repeats.", "note": "This is one small glass. Its step scatters from glass to glass by 0.6 to 1.2 V, depending on the layer, so only the mean of many is a prediction. A state's shares are as our DFT code divides it among the atoms, and another division would give other shares.", "caution": "Some of these results are doubtful; see the notes after them.", "zero_of_the_shifts": "The blank only adds HfO₂ to HfO₂, which should shift nothing, yet its vacuum step lies 0.26 ± 0.05 V from that of the stack with no layer, for an unknown cause. So the zero of these shifts is unsure by about that much, and those from the blank were mostly more negative than the measured ones.", "threshold_shift_of_all_cells_V": {"mean": -0.261, "standard_error": 0.068, "cells": 128, "mean_from_the_stack_with_no_layer": 0.004}, "r2SCAN": {"vacuum_step_hafnia_less_silica_eV": -2.181, "slab_gap_eV": 3.92, "highest_filled_state_shares": {"Si": 0.0, "O": 0.96, "Hf": 0.01, "Zr": 0.02, "Pr": 0.01}, "lowest_empty_state_shares": {"Si": 0.0, "O": 0.39, "Hf": 0.49, "Zr": 0.12, "Pr": 0.0}, "threshold_shift_V": 0.701, "largest_force_left_eV_per_angstrom": 0.076, "dopants": {"Pr": {"effective_coordination_number": 5.48, "oxygen_bond_angstrom": 2.382, "share_of_its_oxygens_on_Si": 0.18, "share_of_its_oxygens_on_Hf": 0.64}, "Zr": {"effective_coordination_number": 5.15, "oxygen_bond_angstrom": 2.076, "share_of_its_oxygens_on_Si": 0.39, "share_of_its_oxygens_on_Hf": 0.64}}, "Si_O_Si_bridges": 42, "oxygens_on_one_Si": 12, "O_O_bonds": 0}, "structure_from_the_learned_potentials": {"cell_angstrom": [10.5, 10.5, 29.0], "elements": "Si O Si O O O O O O Si O O Si O O O Si O O O Si O O O Si O O O O O Si O Si Si Si Si Si Si O O O O O Si Si O O O Si O O Si O Si Si O O Si O Si O O O O Si O O O O O Si O O Hf O O O O O O O O Hf Hf O Hf O O Hf O O O O O O O O O Hf Hf Hf Hf Hf Hf Hf O Hf O O O O O Hf Hf Hf Hf O O O Hf O O O Hf O O O Hf O O O O O Hf Hf O O O O Hf O Hf O O O Zr O O O Zr Zr O Zr Pr O O Zr Pr O Zr O O O O O O O", "tags": "00101001100001000111111100000101000011100011011011010110011001000110111021122122111211212121211222121211122111121121221122221122221212211212122111111111111111111111111", "positions_angstrom": [[4.132, 8.754, 5.768], [2.688, 8.373, 5.067], [0.106, 8.949, 12.362], [7.721, 10.191, 6.13], [8.979, 8.945, 12.445], [3.812, 10.216, 6.376], [1.936, 1.716, 5.887], [4.178, 3.141, 9.97], [5.423, 8.478, 9.818], [5.612, 3.394, 6.48], [0.353, 2.418, 7.977], [10.269, 0.332, 6.483], [8.254, 7.881, 8.304], [9.322, 2.864, 10.141], [8.756, 3.938, 7.739], [3.432, 5.638, 8.187], [9.342, 2.672, 8.57], [2.268, 1.576, 10.679], [2.653, 6.133, 12.126], [6.494, 3.867, 10.899], [6.133, 7.03, 10.18], [5.614, 5.682, 9.409], [8.578, 0.936, 11.789], [1.38, 6.001, 9.658], [0.407, 1.832, 6.438], [3.043, 1.366, 8.156], [9.001, 9.326, 8.287], [4.945, 4.82, 6.057], [0.233, 7.231, 5.388], [0.485, 7.591, 11.588], [9.237, 6.753, 5.827], [2.851, 7.799, 10.105], [8.638, 3.799, 6.112], [2.546, 6.866, 8.812], [3.883, 5.871, 6.632], [1.753, 7.31, 5.914], [1.764, 6.821, 11.0], [7.902, 10.166, 12.479], [4.558, 0.462, 10.201], [9.83, 2.774, 5.611], [2.514, 5.866, 5.736], [5.71, 3.415, 8.085], [8.445, 3.404, 12.558], [1.438, 1.155, 11.979], [7.04, 8.724, 5.91], [5.889, 2.815, 13.26], [0.697, 10.241, 11.62], [8.46, 1.379, 8.092], [5.504, 4.046, 9.601], [0.301, 2.278, 12.228], [4.424, 7.41, 6.657], [10.214, 1.812, 15.917], [5.634, 8.903, 5.106], [6.873, 3.854, 12.521], [9.291, 2.379, 11.684], [9.16, 6.843, 7.45], [8.917, 5.226, 5.399], [3.543, 1.654, 9.703], [7.718, 7.287, 9.729], [3.354, 1.25, 6.588], [6.888, 8.104, 7.432], [10.085, 0.638, 14.81], [7.098, 3.296, 5.815], [4.581, 2.198, 6.076], [8.854, 0.055, 7.242], [3.672, 10.158, 15.265], [6.5, 9.977, 11.703], [1.863, 7.658, 7.534], [10.028, 3.333, 15.426], [5.695, 6.837, 11.726], [5.094, 9.616, 10.932], [8.114, 7.74, 5.164], [9.201, 1.566, 23.879], [7.042, 1.77, 18.034], [1.742, 8.748, 16.495], [6.392, 1.563, 23.929], [9.202, 5.068, 23.877], [0.377, 3.406, 18.158], [1.462, 3.314, 22.118], [3.957, 8.564, 23.88], [2.66, 7.095, 14.686], [8.051, 5.012, 20.278], [0.703, 7.36, 15.368], [10.496, 10.313, 23.506], [8.306, 3.638, 18.112], [4.369, 3.174, 19.742], [3.952, 1.571, 23.875], [2.78, 6.856, 18.287], [7.829, 1.565, 22.406], [8.122, 8.586, 20.257], [3.993, 6.814, 21.92], [0.333, 10.404, 18.407], [9.208, 8.566, 23.88], [5.527, 6.732, 18.127], [0.107, 8.326, 19.744], [3.949, 5.068, 23.881], [6.391, 5.064, 23.93], [3.987, 3.321, 21.92], [6.774, 5.099, 18.526], [5.246, 6.815, 23.506], [6.806, 8.423, 18.495], [2.581, 5.066, 22.404], [9.515, 3.349, 19.79], [9.354, 6.806, 19.911], [4.222, 6.788, 19.832], [6.712, 3.315, 22.117], [10.499, 6.815, 23.502], [0.17, 1.68, 20.088], [9.02, 1.403, 16.945], [8.162, 1.64, 20.034], [2.925, 3.347, 18.317], [9.238, 3.314, 21.923], [1.722, 5.004, 18.551], [1.583, 1.622, 18.616], [7.829, 5.065, 22.406], [4.352, 10.201, 19.74], [9.241, 10.313, 21.922], [1.142, 5.065, 23.927], [5.34, 5.024, 20.014], [9.362, 10.381, 19.762], [1.142, 1.564, 23.933], [6.398, 8.566, 23.932], [6.715, 10.314, 22.114], [5.242, 3.315, 23.504], [5.488, 1.387, 19.54], [8.201, 6.719, 18.305], [6.717, 6.816, 22.119], [5.249, 10.313, 23.504], [1.465, 10.315, 22.118], [3.992, 10.312, 21.923], [0.609, 5.942, 16.99], [9.242, 6.816, 21.92], [2.94, 1.621, 20.265], [2.584, 8.566, 22.406], [2.578, 1.565, 22.407], [9.728, 8.66, 15.997], [2.819, 5.12, 20.269], [1.468, 6.817, 22.112], [2.833, 10.451, 18.383], [10.492, 3.314, 23.506], [5.4, 7.209, 14.507], [7.834, 8.565, 22.407], [1.149, 8.563, 23.929], [2.888, 8.575, 20.235], [7.332, 5.231, 16.341], [4.116, 7.254, 12.941], [4.158, 9.134, 12.204], [7.468, 10.3, 14.048], [7.924, 10.158, 18.247], [9.428, 4.806, 16.53], [7.3, 6.508, 14.858], [5.753, 3.383, 18.114], [1.641, 8.795, 18.553], [5.335, 0.944, 14.262], [2.29, 0.974, 13.349], [6.97, 5.232, 13.399], [1.729, 10.442, 15.017], [4.205, 8.099, 16.308], [5.468, 8.424, 20.157], [8.346, 10.014, 15.972], [0.127, 5.231, 19.811], [5.195, 9.536, 17.992], [0.813, 8.868, 13.837], [1.275, 1.489, 16.431], [7.034, 8.372, 16.302], [9.429, 6.192, 14.986], [6.486, 1.061, 16.298]]}, "structure_after_r2SCAN": {"cell_angstrom": [10.5, 10.5, 29.0], "elements": "Si O Si O O O O O O Si O O Si O O O Si O O O Si O O O Si O O O O O Si O Si Si Si Si Si Si O O O O O Si Si O O O Si O O Si O Si Si O O Si O Si O O O O Si O O O O O Si O O Hf O O O O O O O O Hf Hf O Hf O O Hf O O O O O O O O O Hf Hf Hf Hf Hf Hf Hf O Hf O O O O O Hf Hf Hf Hf O O O Hf O O O Hf O O O Hf O O O O O Hf Hf O O O O Hf O Hf O O O Zr O O O Zr Zr O Zr Pr O O Zr Pr O Zr O O O O O O O", "tags": "00101001100001000111111100000101000011100011011011010110011001000110111021122122111211212121211222121211122111121121221122221122221212211212122111111111111111111111111", "positions_angstrom": [[4.132, 8.754, 5.768], [2.688, 8.373, 5.067], [0.164, 9.012, 12.288], [7.721, 10.191, 6.13], [9.026, 8.977, 12.4], [3.812, 10.216, 6.376], [1.936, 1.716, 5.887], [4.216, 3.162, 9.978], [5.454, 8.518, 9.818], [5.612, 3.394, 6.48], [0.353, 2.418, 7.977], [10.269, 0.332, 6.483], [8.254, 7.881, 8.304], [9.303, 2.964, 10.123], [8.756, 3.938, 7.739], [3.432, 5.638, 8.187], [9.342, 2.672, 8.57], [2.223, 1.679, 10.574], [2.67, 6.108, 12.127], [6.547, 3.936, 10.855], [6.144, 7.049, 10.149], [5.63, 5.713, 9.353], [8.602, 0.911, 11.555], [1.384, 5.998, 9.661], [0.407, 1.832, 6.438], [3.043, 1.366, 8.156], [9.001, 9.326, 8.287], [4.945, 4.82, 6.057], [0.233, 7.231, 5.388], [0.532, 7.616, 11.594], [9.237, 6.753, 5.827], [2.871, 7.786, 10.106], [8.638, 3.799, 6.112], [2.546, 6.866, 8.812], [3.883, 5.871, 6.632], [1.753, 7.31, 5.914], [1.787, 6.803, 11.003], [7.955, 10.208, 12.377], [4.538, 0.493, 10.234], [9.83, 2.774, 5.611], [2.514, 5.866, 5.736], [5.71, 3.415, 8.085], [8.375, 3.28, 12.585], [1.422, 1.215, 11.863], [7.04, 8.724, 5.91], [5.789, 3.168, 13.274], [0.711, 10.287, 11.488], [8.46, 1.379, 8.092], [5.523, 4.082, 9.577], [0.269, 2.303, 12.176], [4.424, 7.41, 6.657], [10.452, 2.035, 15.774], [5.634, 8.903, 5.106], [6.904, 3.993, 12.472], [9.266, 2.383, 11.62], [9.16, 6.843, 7.45], [8.917, 5.226, 5.399], [3.552, 1.695, 9.682], [7.733, 7.305, 9.736], [3.354, 1.25, 6.588], [6.888, 8.104, 7.432], [10.261, 0.823, 14.715], [7.098, 3.296, 5.815], [4.581, 2.198, 6.076], [8.854, 0.055, 7.242], [3.886, 10.389, 15.12], [6.471, 10.007, 11.766], [1.863, 7.658, 7.534], [10.266, 3.55, 15.263], [5.711, 6.816, 11.682], [5.079, 9.634, 10.937], [8.114, 7.74, 5.164], [9.51, 1.813, 23.699], [7.328, 2.022, 17.91], [2.006, 8.96, 16.353], [6.701, 1.811, 23.749], [9.511, 5.316, 23.696], [0.652, 3.647, 17.997], [1.771, 3.562, 21.937], [4.267, 8.812, 23.7], [2.817, 7.268, 14.607], [8.342, 5.266, 20.107], [0.869, 7.569, 15.283], [10.806, 10.56, 23.325], [8.572, 3.886, 17.966], [4.634, 3.433, 19.559], [4.262, 1.818, 23.695], [3.056, 7.096, 18.103], [8.139, 1.813, 22.226], [8.402, 8.814, 20.078], [4.302, 7.061, 21.74], [0.61, 10.649, 18.243], [9.517, 8.814, 23.699], [5.777, 6.97, 17.948], [0.378, 8.576, 19.575], [4.258, 5.316, 23.7], [6.7, 5.311, 23.75], [4.296, 3.569, 21.74], [7.032, 5.343, 18.358], [5.556, 7.062, 23.326], [7.07, 8.656, 18.302], [2.89, 5.314, 22.224], [9.809, 3.597, 19.623], [9.629, 7.05, 19.725], [4.5, 7.039, 19.649], [7.022, 3.563, 21.936], [10.808, 7.062, 23.321], [0.454, 1.921, 19.918], [9.3, 1.655, 16.857], [8.448, 1.884, 19.872], [3.203, 3.594, 18.124], [9.548, 3.561, 21.742], [1.995, 5.248, 18.374], [1.855, 1.869, 18.439], [8.138, 5.313, 22.225], [4.627, 10.449, 19.554], [9.55, 10.561, 21.742], [1.452, 5.313, 23.747], [5.62, 5.28, 19.851], [9.642, 10.612, 19.582], [1.451, 1.811, 23.753], [6.708, 8.814, 23.751], [7.025, 10.562, 21.934], [5.551, 3.563, 23.323], [5.764, 1.63, 19.38], [8.457, 6.948, 18.13], [7.026, 7.064, 21.939], [5.558, 10.561, 23.324], [1.775, 10.563, 21.937], [4.301, 10.559, 21.743], [0.82, 6.161, 16.87], [9.551, 7.064, 21.739], [3.225, 1.877, 20.086], [2.894, 8.814, 22.226], [2.887, 1.813, 22.226], [9.982, 8.897, 16.016], [3.109, 5.347, 20.085], [1.777, 7.064, 21.932], [3.1, 10.704, 18.206], [10.802, 3.561, 23.326], [5.543, 7.262, 14.436], [8.143, 8.813, 22.227], [1.458, 8.811, 23.749], [3.169, 8.822, 20.059], [7.557, 5.42, 16.19], [4.148, 7.24, 12.915], [4.132, 9.105, 12.166], [7.654, 10.504, 13.951], [8.183, 10.39, 18.092], [9.652, 5.008, 16.377], [7.481, 6.692, 14.696], [6.022, 3.622, 17.969], [1.911, 9.05, 18.389], [5.595, 1.176, 14.23], [2.334, 1.055, 13.187], [7.238, 5.401, 13.25], [1.938, 10.609, 14.891], [4.44, 8.31, 16.17], [5.751, 8.666, 19.981], [8.605, 10.257, 15.854], [0.419, 5.48, 19.653], [5.442, 9.766, 17.82], [0.904, 9.028, 13.748], [1.52, 1.72, 16.255], [7.266, 8.6, 16.128], [9.637, 6.429, 14.871], [6.788, 1.3, 16.185]]}, "notes_on_the_results": {"known_limit": "Where our DFT code holds a lanthanide's 4f shell in the core, it uses pslibrary's PAW files with an added f projector. That projector was set by agreement with VASP, so a repeat in VASP isn't wholly independent. "}, "run_times": ["melt and quench of 2 cells with the learned potential PET-MAD, 64 runs (167 atoms): 2,138 to 7,939 s each on 4 vCPUs (AMD EPYC, Intel Xeon).", "r²SCAN relaxation in our DFT code, 128 runs (167 atoms): 136 to 1,283 s each on 16 vCPUs (AMD EPYC, Intel Xeon).", "HSE06 single point in our DFT code, 4 runs (167 atoms): 531 to 1,352 s each on 16 vCPUs (AMD EPYC, Intel Xeon)."]}